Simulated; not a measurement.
{"formula": "YCuZnAs2", "space_group": "P3m1", "property": "surface energy and band edges", "of": {"face": "(1 1 -2 0)", "termination": "YCuZnAs2, with YCuZnAs2 at 2.05 Å beneath it as cut"}, "method": {"name": "r²SCAN on a slab, with HSE06 for the band edges that are marked so", "program": "dft", "known_error": "In our tests on ten faces, ionisation energies were on average 0.4 eV off in HSE06 and 0.8 in r²SCAN, and up to 1.1 and 1.7 too low (MgO), and seven faces' affinities 0.3 and 0.4 eV off on average, and up to 0.9 and 1.2; the surface energy is untested."}, "notes": ["The slab is bare and stoichiometric. A learned potential (PET-OMat) chose its cut and starting positions, from which r²SCAN relaxed it, with its middle held. A reconstruction may have been missed."], "caution": "The crystal's structure or ground state is in some doubt; see the notes after the results.", "values": {"surface_energy_J_per_m2": 0.9, "ionisation_energy_eV": 3.81, "electron_affinity_eV": 3.61, "ionisation_energy_hse06_eV": 3.99, "electron_affinity_hse06_eV": 3.53, "gap_at_face_eV": 0.2, "tensile_surface_stress_averaged_over_directions_N_per_m": 0.6, "outer_atoms_move_out_from_slab_middle_A": {"Zn": -0.35, "As": 0.15, "Cu": -0.37, "Y": -0.21}}, "structure": {"cell": {"a": 4.092, "c": 6.717}, "sites": [["Y", "1a", 0, 0, 0], ["Cu", "1b", "1/3", "2/3", 0.3427], ["Zn", "1c", "2/3", "1/3", 0.6059], ["As", "1b", "1/3", "2/3", 0.731], ["As", "1c", "2/3", "1/3", 0.2377]], "relaxed_in": "r²SCAN", "starting_structure": "a calculated one from the Materials Project", "slab": {"atoms": 45, "thickness_A": 18.4, "surface_cell": {"a": 6.72, "b": 7.09, "gamma": 90.0}}}, "ground_state": {"method": "r²SCAN", "program": "dft", "energy_above_hull_meV_per_atom": 9, "magnetic_order": "none"}, "notes_on_the_results": {"notes": ["The cut breaks 8.4 Y–As (2.85 to 2.97 Å), 4.2 Cu–As (2.47 Å) and 4.2 Zn–As (2.51 Å) bonds per nm², besides 4.2 Cu–Zn (2.95 Å) and 4.2 Y–Cu (3.30 Å) contacts, for the two new faces together.", "The remaining notes are on the crystal's structure and ground state.", "In r²SCAN, a gap as narrow as this crystal's is often half the real one, or less."]}, "run_times": {"this_property": ["The learned potential PET-OMat, first guess at the structure, which DFT may not use (5 atoms): 11 s on 4 vCPUs (AMD EPYC).", "The learned potential PET-OMat, screening and relaxations of candidate slabs, 5 runs (at most 128 atoms): from 26 s (1 face) to 2.9 min (12 faces) on 16 vCPUs (AMD EPYC), summing to 5.5 min.", "r²SCAN single point, 15 runs: from 17 s (30 atoms, 21 k-points, cell with vacuum) to 5.0 min (45 atoms, 70 k-points, cell with vacuum) on 16 vCPUs, summing to 21 min.", "r²SCAN single point, 11 runs: from 5 s (5 atoms, 294 k-points) to 80 s (5 atoms, 2,268 k-points) on 4 vCPUs (AMD EPYC), summing to 5.1 min.", "r²SCAN relaxation in a fixed cell, 7 runs (cell with vacuum): from 22 s (30 atoms, 16 k-points, 5 steps) to 2.3 min (45 atoms, 36 k-points, 2 steps) on 16 vCPUs, summing to 8.4 min.", "r²SCAN single point with band energies, 3 runs (45 atoms, cell with vacuum): from 3.7 min (21 k-points, bands at 24 k-points) to 4.7 min (84 k-points, bands at 21 k-points) on 16 vCPUs (Intel Xeon), summing to 12 min.", "r²SCAN single point with band energies, 2 runs (5 atoms, bands at 1 k-point): 5 s (196 k-points) and 5 s (240 k-points) on 4 vCPUs (AMD EPYC).", "HSE06 single point with band energies (5 atoms, 196 k-points, bands at 5 k-points): 29 s on 16 vCPUs (AMD EPYC).", "HSE06 single point, 3 runs (30 atoms, cell with vacuum): from 1.8 min (9 k-points) to 2.7 min (15 k-points) on 16 vCPUs, summing to 7.2 min.", "Together these used 15 vCPU-hours.", "These runs were for 5 cuts of its faces together."]}}